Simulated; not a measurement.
{"material": "amorphous Ge₀.₆Ga₀.₄O₁.₈ on 4H-SiC", "family": "amorphous insulators on GaN and silicon carbide", "design": {"channel": "4H-SiC", "host": "Ge", "guest": "Ga", "share": 0.4, "nitrogen": 0}, "what": "one periodic stack of amorphous Ge₀.₆Ga₀.₄O₁.₈ and 4H-SiC(0001), with two interfaces", "formula": "Ga16C120Ge24H24O84Si120", "method": "Quenched from the melt with the learned potential PET-MAD, and partly relaxed in r²SCAN with the channel's inner planes held. The barriers use this stack's line-up, HSE06 edges for the channel, and dielectric-dependent PBE0 edges for the vibrating glass. The channel is two mirrored halves, whose backs are capped with hydrogen and face each other across a gap.", "check_against_measurements": {"summary": "Barriers for holes were compared with 18 photoemission values from three groups, mostly of simple oxides on GaN. A change of insulator within one group's values was 0.63 eV off, against 1.03 eV for predicting no change, but among the metal oxides alone it was hardly better than predicting no change. Barriers for electrons failed the same check (1.6 eV off, no better than no change), and oxynitrides, the interface's own dipole and the other properties are unchecked.", "properties": {"barrier for holes": {"bar": "missed, with an error in a change of 0.63 eV, where 0.5 was allowed and predicting no change gives 1.03", "least_change_taken_as_resolved": "0.65 eV"}}, "failed": {"barrier for electrons": "an error in a change of 1.63 eV, against a bar of 0.50 and 1.60 for predicting no change"}}, "known_limit": "Against 12 measured cases on GaN and SiC, ten of this method's conduction edges were within about 0.8 eV, as often high as low. MgO's was about 3 eV too low, and that of an oxide of Al and Ti 1.5 eV too high. So a change in the barrier for electrons between insulators was no better than predicting none.", "caveats": ["By our own rule, a cell is partly crystallised if its cations' strongest Bragg peak is over half a perfect crystal's. Glassy ones have 0.15 to 0.4 of it, and some lie between.", "The hybrid's gaps of these glasses can miss those of real films by about 2 eV either way. Silica's is 9.9 eV against a measured 8.9 (Afanas'ev and Stesmans, 2000), and MgO's barriers on GaN are 2.3 eV for holes and 0.1 for electrons, against a measured 1.2 and 2.8 (Supardan and colleagues, 2019)."], "quench_ps": 13.8, "partly_crystallised": false, "strongest_bragg_peak_of_the_cations": 0.197, "barriers_ev": {"electrons": -0.347, "holes": 3.102}, "r2scan_gap_at_one_k_point_ev": 1.821, "largest_force_left_ev_angstrom": 0.049, "structure_from_learned_potential": {"lattice_angstrom": [[9.228, 5.328, 0.0], [-9.228, 5.328, 0.0], [0.0, 0.0, 46.915]], "sites_fractional": [["Si", 0.9996, 0.5043, 0.5842], ["Si", 0.166, 0.8359, 0.5828], ["Si", 0.9984, 0.0015, 0.5817], ["Si", 0.1635, 0.3337, 0.5835], ["Si", 0.3327, 0.6699, 0.5866], ["Si", 0.3313, 0.1702, 0.5826], ["Si", 0.5034, 0.5067, 0.5856], ["Si", 0.6652, 0.8347, 0.585], ["Si", 0.4991, 0.0151, 0.587], ["Si", 0.6671, 0.3366, 0.5838], ["Si", 0.8351, 0.6694, 0.5819], ["Si", 0.8284, 0.1657, 0.5853], ["C", 0.1675, 0.6685, 0.5706], ["C", 0.332, 0.0035, 0.5706], ["C", 0.1655, 0.1693, 0.5692], ["C", 0.3338, 0.5028, 0.5721], ["C", 0.4991, 0.841, 0.5734], ["C", 0.5, 0.3378, 0.5713], ["C", 0.6668, 0.6699, 0.5706], ["C", 0.8303, 0.0013, 0.5709], ["C", 0.6667, 0.1703, 0.5708], ["C", 0.8329, 0.5013, 0.57], ["C", 0.0, 0.836, 0.5691], ["C", 0.9963, 0.3346, 0.5718], ["Si", 0.1672, 0.6667, 0.5307], ["Si", 0.3335, 0.0003, 0.5305], ["Si", 0.1667, 0.1672, 0.5298], ["Si", 0.3337, 0.5007, 0.5312], ["Si", 0.4995, 0.8352, 0.5319], ["Si", 0.5001, 0.3346, 0.5307], ["Si", 0.6662, 0.6671, 0.5305], ["Si", 0.8321, 0.0001, 0.5306], ["Si", 0.6666, 0.1667, 0.5308], ["Si", 0.8332, 0.4997, 0.5302], ["Si", 0.0001, 0.8337, 0.5297], ["Si", 0.9989, 0.3335, 0.5309], ["C", 0.1667, 0.5, 0.5172], ["C", 0.3333, 0.8333, 0.5172], ["C", 0.1667, 1.0, 0.5172], ["C", 0.3333, 0.3333, 0.5172], ["C", 0.5, 0.6667, 0.5172], ["C", 0.5, 0.1667, 0.5172], ["C", 0.6667, 0.5, 0.5172], ["C", 0.8333, 0.8333, 0.5172], ["C", 0.6667, 1.0, 0.5172], ["C", 0.8333, 0.3333, 0.5172], ["C", 0.0, 0.6667, 0.5172], ["C", 0.0, 0.1667, 0.5172], ["Si", 0.1667, 0.5, 0.4768], ["Si", 0.3333, 0.8333, 0.4768], ["Si", 0.1667, 1.0, 0.4768], ["Si", 0.3333, 0.3333, 0.4768], ["Si", 0.5, 0.6667, 0.4768], ["Si", 0.5, 0.1667, 0.4768], ["Si", 0.6667, 0.5, 0.4768], ["Si", 0.8333, 0.8333, 0.4768], ["Si", 0.6667, 1.0, 0.4768], ["Si", 0.8333, 0.3333, 0.4768], ["Si", 0.0, 0.6667, 0.4768], ["Si", 0.0, 0.1667, 0.4768], ["C", 0.1667, 0.6667, 0.4633], ["C", 0.3333, 0.0, 0.4633], ["C", 0.1667, 0.1667, 0.4633], ["C", 0.3333, 0.5, 0.4633], ["C", 0.5, 0.8333, 0.4633], ["C", 0.5, 0.3333, 0.4633], ["C", 0.6667, 0.6667, 0.4633], ["C", 0.8333, 0.0, 0.4633], ["C", 0.6667, 0.1667, 0.4633], ["C", 0.8333, 0.5, 0.4633], ["C", 0.0, 0.8333, 0.4633], ["C", 0.0, 0.3333, 0.4633], ["Si", 0.1667, 0.6667, 0.4231], ["Si", 0.3333, 0.0, 0.4231], ["Si", 0.1667, 0.1667, 0.4231], ["Si", 0.3333, 0.5, 0.4231], ["Si", 0.5, 0.8333, 0.4231], ["Si", 0.5, 0.3333, 0.4231], ["Si", 0.6667, 0.6667, 0.4231], ["Si", 0.8333, 0.0, 0.4231], ["Si", 0.6667, 0.1667, 0.4231], ["Si", 0.8333, 0.5, 0.4231], ["Si", 0.0, 0.8333, 0.4231], ["Si", 0.0, 0.3333, 0.4231], ["C", 1.0, 0.5, 0.4098], ["C", 0.1667, 0.8333, 0.4098], ["C", 0.0, 0.0, 0.4098], ["C", 0.1667, 0.3333, 0.4098], ["C", 0.3333, 0.6667, 0.4098], ["C", 0.3333, 0.1667, 0.4098], ["C", 0.5, 0.5, 0.4098], ["C", 0.6667, 0.8333, 0.4098], ["C", 0.5, 1.0, 0.4098], ["C", 0.6667, 0.3333, 0.4098], ["C", 0.8333, 0.6667, 0.4098], ["C", 0.8333, 0.1667, 0.4098], ["Si", 1.0, 0.5, 0.3695], ["Si", 0.1667, 0.8333, 0.3695], ["Si", 0.0, 0.0, 0.3695], ["Si", 0.1667, 0.3333, 0.3695], ["Si", 0.3333, 0.6667, 0.3695], ["Si", 0.3333, 0.1667, 0.3695], ["Si", 0.5, 0.5, 0.3695], ["Si", 0.6667, 0.8333, 0.3695], ["Si", 0.5, 1.0, 0.3695], ["Si", 0.6667, 0.3333, 0.3695], ["Si", 0.8333, 0.6667, 0.3695], ["Si", 0.8333, 0.1667, 0.3695], ["C", 0.1667, 0.6667, 0.356], ["C", 0.3333, 0.0, 0.356], ["C", 0.1667, 0.1667, 0.356], ["C", 0.3333, 0.5, 0.356], ["C", 0.5, 0.8333, 0.356], ["C", 0.5, 0.3333, 0.356], ["C", 0.6667, 0.6667, 0.356], ["C", 0.8333, 0.0, 0.356], ["C", 0.6667, 0.1667, 0.356], ["C", 0.8333, 0.5, 0.356], ["C", 0.0, 0.8333, 0.356], ["C", 0.0, 0.3333, 0.356], ["H", 0.1667, 0.6667, 0.3332], ["H", 0.3333, 0.0, 0.3332], ["H", 0.1667, 0.1667, 0.3332], ["H", 0.3333, 0.5, 0.3332], ["H", 0.5, 0.8333, 0.3332], ["H", 0.5, 0.3333, 0.3332], ["H", 0.6667, 0.6667, 0.3332], ["H", 0.8333, 0.0, 0.3332], ["H", 0.6667, 0.1667, 0.3332], ["H", 0.8333, 0.5, 0.3332], ["H", 0.0, 0.8333, 0.3332], ["H", 0.0, 0.3333, 0.3332], ["Si", 0.9969, 0.5011, 0.9985], ["Si", 0.1658, 0.836, 0.9989], ["Si", 0.9983, 0.0012, 0.0018], ["Si", 0.1707, 0.3347, 0.9988], ["Si", 0.3364, 0.6717, 0.9991], ["Si", 0.3312, 0.1648, 0.0002], ["Si", 0.4992, 0.4994, 0.9993], ["Si", 0.6696, 0.8367, 0.0001], ["Si", 0.5062, 0.0018, 0.9984], ["Si", 0.6671, 0.3341, 0.0004], ["Si", 0.834, 0.668, 0.0009], ["Si", 0.8343, 0.1676, 0.0002], ["C", 0.166, 0.6681, 0.0116], ["C", 0.3363, 0.9997, 0.0123], ["C", 0.1673, 0.1685, 0.014], ["C", 0.3343, 0.5027, 0.0127], ["C", 0.5018, 0.8353, 0.0134], ["C", 0.4985, 0.3324, 0.0129], ["C", 0.6656, 0.667, 0.0127], ["C", 0.8337, 0.0017, 0.0145], ["C", 0.6675, 0.1682, 0.0135], ["C", 0.8332, 0.5005, 0.0142], ["C", 0.0006, 0.8345, 0.014], ["C", 0.003, 0.3362, 0.0117], ["Si", 0.1663, 0.667, 0.0529], ["Si", 0.3342, 0.9998, 0.0531], ["Si", 0.1669, 0.1674, 0.0538], ["Si", 0.3335, 0.5006, 0.0532], ["Si", 0.5002, 0.8338, 0.0534], ["Si", 0.4995, 0.3331, 0.0534], ["Si", 0.6661, 0.6666, 0.0534], ["Si", 0.8332, 0.0002, 0.0541], ["Si", 0.6664, 0.1666, 0.0535], ["Si", 0.8335, 0.4999, 0.0538], ["Si", 0.0003, 0.8333, 0.0539], ["Si", 0.0007, 0.334, 0.0529], ["C", 0.1667, 0.5, 0.067], ["C", 0.3333, 0.8333, 0.067], ["C", 0.1667, 1.0, 0.067], ["C", 0.3333, 0.3333, 0.067], ["C", 0.5, 0.6667, 0.067], ["C", 0.5, 0.1667, 0.067], ["C", 0.6667, 0.5, 0.067], ["C", 0.8333, 0.8333, 0.067], ["C", 0.6667, 1.0, 0.067], ["C", 0.8333, 0.3333, 0.067], ["C", 0.0, 0.6667, 0.067], ["C", 0.0, 0.1667, 0.067], ["Si", 0.1667, 0.5, 0.1073], ["Si", 0.3333, 0.8333, 0.1073], ["Si", 0.1667, 1.0, 0.1073], ["Si", 0.3333, 0.3333, 0.1073], ["Si", 0.5, 0.6667, 0.1073], ["Si", 0.5, 0.1667, 0.1073], ["Si", 0.6667, 0.5, 0.1073], ["Si", 0.8333, 0.8333, 0.1073], ["Si", 0.6667, 1.0, 0.1073], ["Si", 0.8333, 0.3333, 0.1073], ["Si", 0.0, 0.6667, 0.1073], ["Si", 0.0, 0.1667, 0.1073], ["C", 0.1667, 0.6667, 0.1208], ["C", 0.3333, 0.0, 0.1208], ["C", 0.1667, 0.1667, 0.1208], ["C", 0.3333, 0.5, 0.1208], ["C", 0.5, 0.8333, 0.1208], ["C", 0.5, 0.3333, 0.1208], ["C", 0.6667, 0.6667, 0.1208], ["C", 0.8333, 0.0, 0.1208], ["C", 0.6667, 0.1667, 0.1208], ["C", 0.8333, 0.5, 0.1208], ["C", 0.0, 0.8333, 0.1208], ["C", 0.0, 0.3333, 0.1208], ["Si", 0.1667, 0.6667, 0.161], ["Si", 0.3333, 0.0, 0.161], ["Si", 0.1667, 0.1667, 0.161], ["Si", 0.3333, 0.5, 0.161], ["Si", 0.5, 0.8333, 0.161], ["Si", 0.5, 0.3333, 0.161], ["Si", 0.6667, 0.6667, 0.161], ["Si", 0.8333, 0.0, 0.161], ["Si", 0.6667, 0.1667, 0.161], ["Si", 0.8333, 0.5, 0.161], ["Si", 0.0, 0.8333, 0.161], ["Si", 0.0, 0.3333, 0.161], ["C", 1.0, 0.5, 0.1743], ["C", 0.1667, 0.8333, 0.1743], ["C", 0.0, 0.0, 0.1743], ["C", 0.1667, 0.3333, 0.1743], ["C", 0.3333, 0.6667, 0.1743], ["C", 0.3333, 0.1667, 0.1743], ["C", 0.5, 0.5, 0.1743], ["C", 0.6667, 0.8333, 0.1743], ["C", 0.5, 1.0, 0.1743], ["C", 0.6667, 0.3333, 0.1743], ["C", 0.8333, 0.6667, 0.1743], ["C", 0.8333, 0.1667, 0.1743], ["Si", 1.0, 0.5, 0.2147], ["Si", 0.1667, 0.8333, 0.2147], ["Si", 0.0, 0.0, 0.2147], ["Si", 0.1667, 0.3333, 0.2147], ["Si", 0.3333, 0.6667, 0.2147], ["Si", 0.3333, 0.1667, 0.2147], ["Si", 0.5, 0.5, 0.2147], ["Si", 0.6667, 0.8333, 0.2147], ["Si", 0.5, 1.0, 0.2147], ["Si", 0.6667, 0.3333, 0.2147], ["Si", 0.8333, 0.6667, 0.2147], ["Si", 0.8333, 0.1667, 0.2147], ["C", 0.1667, 0.6667, 0.2281], ["C", 0.3333, 0.0, 0.2281], ["C", 0.1667, 0.1667, 0.2281], ["C", 0.3333, 0.5, 0.2281], ["C", 0.5, 0.8333, 0.2281], ["C", 0.5, 0.3333, 0.2281], ["C", 0.6667, 0.6667, 0.2281], ["C", 0.8333, 0.0, 0.2281], ["C", 0.6667, 0.1667, 0.2281], ["C", 0.8333, 0.5, 0.2281], ["C", 0.0, 0.8333, 0.2281], ["C", 0.0, 0.3333, 0.2281], ["H", 0.1667, 0.6667, 0.2509], ["H", 0.3333, 0.0, 0.2509], ["H", 0.1667, 0.1667, 0.2509], ["H", 0.3333, 0.5, 0.2509], ["H", 0.5, 0.8333, 0.2509], ["H", 0.5, 0.3333, 0.2509], ["H", 0.6667, 0.6667, 0.2509], ["H", 0.8333, 0.0, 0.2509], ["H", 0.6667, 0.1667, 0.2509], ["H", 0.8333, 0.5, 0.2509], ["H", 0.0, 0.8333, 0.2509], ["H", 0.0, 0.3333, 0.2509], ["Ga", 0.4865, 0.5446, 0.8465], ["Ga", 0.8334, 0.003, 0.7612], ["O", 0.1955, 0.5314, 0.6779], ["O", 0.0382, 0.7129, 0.6682], ["O", 0.833, 0.6603, 0.9662], ["O", 0.6365, 0.1392, 0.6687], ["O", 0.1954, 0.7576, 0.8515], ["O", 0.3701, 0.3871, 0.8229], ["O", 0.7719, 0.8888, 0.8674], ["O", 0.4558, 0.8325, 0.7863], ["Ge", 0.5782, 0.7724, 0.7855], ["Ge", 0.8195, 0.504, 0.9505], ["O", 0.5792, 0.6964, 0.8207], ["O", 0.6229, 0.5633, 0.8714], ["O", 0.3299, 0.0732, 0.8793], ["O", 0.373, 0.6586, 0.7237], ["O", 0.2674, 0.9442, 0.7709], ["O", 0.3406, 0.6837, 0.9646], ["O", 0.5224, 0.525, 0.6207], ["Ge", 0.2901, 0.581, 0.7554], ["O", 0.5126, 0.6804, 0.6719], ["Ga", 0.1753, 0.2188, 0.7475], ["O", 0.0012, 0.0002, 0.9671], ["O", 0.5401, 0.1558, 0.7753], ["O", 0.7722, 0.7138, 0.6639], ["O", 0.1475, 0.2506, 0.7081], ["Ge", 0.2397, 0.1539, 0.6885], ["O", 0.2505, 0.0969, 0.7221], ["O", 0.8642, 0.4269, 0.7707], ["Ge", 0.4512, 0.0036, 0.6881], ["Ge", 0.1498, 0.003, 0.9504], ["O", 0.8494, 0.6717, 0.6166], ["O", 0.9992, 0.5205, 0.6192], ["O", 0.9359, 0.8463, 0.7093], ["O", 0.8264, 0.1569, 0.9659], ["O", 0.9763, 0.5028, 0.9635], ["Ga", 0.5534, 0.6882, 0.7153], ["O", 0.4402, 0.5828, 0.774], ["O", 0.5475, 0.8302, 0.9172], ["O", 0.84, 0.5296, 0.7091], ["Ge", 0.6855, 0.0035, 0.9478], ["O", 0.1461, 0.3077, 0.6181], ["O", 0.2641, 0.2973, 0.6624], ["O", 0.1535, 0.8279, 0.6174], ["O", 0.5666, 0.527, 0.7167], ["Ge", 0.8405, 0.5755, 0.7903], ["O", 0.6679, 0.8254, 0.6198], ["O", 0.7667, 0.0688, 0.9139], ["Ga", 0.3447, 0.6799, 0.6593], ["O", 0.0216, 0.0699, 0.7628], ["O", 0.8393, 0.7051, 0.8202], ["O", 0.1564, 0.2139, 0.8669], ["Ge", 0.6526, 0.4386, 0.7033], ["O", 0.3315, 0.6617, 0.6207], ["O", 0.4924, 0.4889, 0.9643], ["O", 0.4611, 0.0073, 0.724], ["O", 0.1861, 0.3353, 0.9637], ["Ge", 0.7113, 0.4714, 0.8822], ["Ga", 0.5962, 0.1573, 0.8538], ["Ga", 0.1807, 0.3625, 0.8439], ["O", 0.5284, 0.0024, 0.9634], ["O", 0.6795, 0.8523, 0.9655], ["Ga", 0.9859, 0.3465, 0.7775], ["O", 0.7777, 0.9806, 0.6744], ["O", 0.3584, 0.2917, 0.9156], ["O", 0.8109, 0.1497, 0.6201], ["Ge", 0.7959, 0.1304, 0.657], ["O", 0.3236, 0.5517, 0.8568], ["O", 0.1346, 0.7544, 0.7217], ["Ge", 0.5502, 0.2216, 0.6449], ["O", 0.4171, 0.0455, 0.8291], ["O", 0.6029, 0.2895, 0.7268], ["O", 0.4962, 0.0583, 0.6205], ["O", 0.1774, 0.6367, 0.7711], ["O", 0.311, 0.1529, 0.9652], ["O", 0.1564, 0.3909, 0.757], ["Ge", 0.6668, 0.939, 0.8877], ["Ga", 0.7093, 0.2635, 0.7558], ["O", 0.1132, 0.0155, 0.915], ["Ge", 0.3414, 0.3993, 0.9415], ["Ga", 0.4099, 0.1337, 0.745], ["Ge", 0.9752, 0.7082, 0.7031], ["O", 0.0561, 0.4353, 0.8651], ["O", 0.0071, 0.0113, 0.6165], ["Ga", 0.7716, 0.8274, 0.8313], ["O", 0.565, 0.9812, 0.8652], ["O", 0.9591, 0.7216, 0.7683], ["Ga", 0.9916, 0.715, 0.8419], ["O", 0.6051, 0.2874, 0.8792], ["O", 0.7567, 0.9206, 0.7974], ["Ge", 0.371, 0.6957, 0.928], ["O", 0.3858, 0.1183, 0.6717], ["O", 0.2468, 0.7136, 0.9073], ["O", 0.3703, 0.8539, 0.6681], ["O", 0.3225, 0.1763, 0.618], ["Ge", 0.2347, 0.1582, 0.8924], ["O", 0.3569, 0.2725, 0.7624], ["O", 0.0371, 0.3486, 0.8155], ["Ge", 0.9258, 0.4118, 0.8389], ["Ge", 0.137, 0.7708, 0.7587], ["Ge", 0.002, 0.6769, 0.633], ["Ga", 0.2134, 0.6215, 0.8738], ["Ge", 0.161, 0.1604, 0.6325], ["O", 0.9731, 0.566, 0.8148], ["Ge", 0.1354, 0.3531, 0.679], ["O", 0.6684, 0.3421, 0.6186], ["O", 0.7935, 0.5263, 0.9155], ["O", 0.0926, 0.0381, 0.6652], ["Ge", 0.2602, 0.9503, 0.8515], ["O", 0.6655, 0.8231, 0.7478], ["O", 0.5998, 0.3798, 0.668], ["Ga", 0.8932, 0.9007, 0.6758], ["O", 0.8773, 0.5374, 0.8627], ["O", 0.9546, 0.2779, 0.6696], ["O", 0.831, 0.1803, 0.7581], ["O", 0.1607, 0.8531, 0.9638], ["Ga", 0.4607, 0.4194, 0.7877], ["O", 0.3453, 0.5273, 0.9179], ["O", 0.6546, 0.4834, 0.784], ["O", 0.6748, 0.3461, 0.9654], ["Ga", 0.4294, 0.9814, 0.793], ["O", 0.7578, 0.2634, 0.8312], ["O", 0.0889, 0.916, 0.8415], ["Ge", 0.6238, 0.6777, 0.6433]]}, "structure_after_r2scan": {"lattice_angstrom": [[9.228, 5.328, 0.0], [-9.228, 5.328, 0.0], [0.0, 0.0, 46.915]], "sites_fractional": [["Si", 0.9997, 0.5014, 0.584], ["Si", 0.1663, 0.8336, 0.5828], ["Si", 0.998, 0.9985, 0.5819], ["Si", 0.164, 0.331, 0.5839], ["Si", 0.3324, 0.6664, 0.5864], ["Si", 0.3319, 0.167, 0.5825], ["Si", 0.5034, 0.5033, 0.5854], ["Si", 0.6653, 0.8315, 0.5851], ["Si", 0.4995, 0.0104, 0.5866], ["Si", 0.6672, 0.3338, 0.5838], ["Si", 0.8352, 0.6671, 0.582], ["Si", 0.8293, 0.1635, 0.5853], ["C", 0.1677, 0.6664, 0.5707], ["C", 0.3326, 0.0008, 0.5707], ["C", 0.1656, 0.1667, 0.5695], ["C", 0.3337, 0.4998, 0.5722], ["C", 0.4994, 0.8376, 0.5735], ["C", 0.5002, 0.335, 0.5713], ["C", 0.6671, 0.6674, 0.5707], ["C", 0.8303, 0.9987, 0.5712], ["C", 0.6672, 0.1677, 0.571], ["C", 0.8328, 0.4991, 0.5701], ["C", 0.0002, 0.834, 0.5693], ["C", 0.9972, 0.3323, 0.5721], ["Si", 0.1672, 0.6664, 0.5306], ["Si", 0.3334, 0.9997, 0.5304], ["Si", 0.1667, 0.1668, 0.5299], ["Si", 0.3335, 0.4999, 0.5312], ["Si", 0.4997, 0.8347, 0.5318], ["Si", 0.5, 0.3341, 0.5307], ["Si", 0.6664, 0.6667, 0.5305], ["Si", 0.832, 0.9995, 0.5306], ["Si", 0.6668, 0.1664, 0.5308], ["Si", 0.8331, 0.4994, 0.5302], ["Si", 0.0001, 0.8334, 0.5297], ["Si", 0.9991, 0.3331, 0.5309], ["C", 0.1667, 0.5, 0.5172], ["C", 0.3333, 0.8333, 0.5172], ["C", 0.1667, 1.0, 0.5172], ["C", 0.3333, 0.3333, 0.5172], ["C", 0.5, 0.6667, 0.5172], ["C", 0.5, 0.1667, 0.5172], ["C", 0.6667, 0.5, 0.5172], ["C", 0.8333, 0.8333, 0.5172], ["C", 0.6667, 1.0, 0.5172], ["C", 0.8333, 0.3333, 0.5172], ["C", 0.0, 0.6667, 0.5172], ["C", 0.0, 0.1667, 0.5172], ["Si", 0.1667, 0.5, 0.4768], ["Si", 0.3333, 0.8333, 0.4768], ["Si", 0.1667, 1.0, 0.4768], ["Si", 0.3333, 0.3333, 0.4768], ["Si", 0.5, 0.6667, 0.4768], ["Si", 0.5, 0.1667, 0.4768], ["Si", 0.6667, 0.5, 0.4768], ["Si", 0.8333, 0.8333, 0.4768], ["Si", 0.6667, 1.0, 0.4768], ["Si", 0.8333, 0.3333, 0.4768], ["Si", 0.0, 0.6667, 0.4768], ["Si", 0.0, 0.1667, 0.4768], ["C", 0.1667, 0.6667, 0.4633], ["C", 0.3333, 0.0, 0.4633], ["C", 0.1667, 0.1667, 0.4633], ["C", 0.3333, 0.5, 0.4633], ["C", 0.5, 0.8333, 0.4633], ["C", 0.5, 0.3333, 0.4633], ["C", 0.6667, 0.6667, 0.4633], ["C", 0.8333, 0.0, 0.4633], ["C", 0.6667, 0.1667, 0.4633], ["C", 0.8333, 0.5, 0.4633], ["C", 0.0, 0.8333, 0.4633], ["C", 0.0, 0.3333, 0.4633], ["Si", 0.1667, 0.6667, 0.4231], ["Si", 0.3333, 0.0, 0.4231], ["Si", 0.1667, 0.1667, 0.4231], ["Si", 0.3333, 0.5, 0.4231], ["Si", 0.5, 0.8333, 0.4231], ["Si", 0.5, 0.3333, 0.4231], ["Si", 0.6667, 0.6667, 0.4231], ["Si", 0.8333, 0.0, 0.4231], ["Si", 0.6667, 0.1667, 0.4231], ["Si", 0.8333, 0.5, 0.4231], ["Si", 0.0, 0.8333, 0.4231], ["Si", 0.0, 0.3333, 0.4231], ["C", 1.0, 0.5, 0.4098], ["C", 0.1667, 0.8333, 0.4098], ["C", 0.0, 0.0, 0.4098], ["C", 0.1667, 0.3333, 0.4098], ["C", 0.3333, 0.6667, 0.4098], ["C", 0.3333, 0.1667, 0.4098], ["C", 0.5, 0.5, 0.4098], ["C", 0.6667, 0.8333, 0.4098], ["C", 0.5, 1.0, 0.4098], ["C", 0.6667, 0.3333, 0.4098], ["C", 0.8333, 0.6667, 0.4098], ["C", 0.8333, 0.1667, 0.4098], ["Si", 1.0, 0.5, 0.3695], ["Si", 0.1667, 0.8333, 0.3695], ["Si", 0.0, 0.0, 0.3695], ["Si", 0.1667, 0.3333, 0.3695], ["Si", 0.3333, 0.6667, 0.3695], ["Si", 0.3333, 0.1667, 0.3695], ["Si", 0.5, 0.5, 0.3695], ["Si", 0.6667, 0.8333, 0.3695], ["Si", 0.5, 1.0, 0.3695], ["Si", 0.6667, 0.3333, 0.3695], ["Si", 0.8333, 0.6667, 0.3695], ["Si", 0.8333, 0.1667, 0.3695], ["C", 0.1667, 0.6667, 0.356], ["C", 0.3333, 0.0, 0.356], ["C", 0.1667, 0.1667, 0.356], ["C", 0.3333, 0.5, 0.356], ["C", 0.5, 0.8333, 0.356], ["C", 0.5, 0.3333, 0.356], ["C", 0.6667, 0.6667, 0.356], ["C", 0.8333, 0.0, 0.356], ["C", 0.6667, 0.1667, 0.356], ["C", 0.8333, 0.5, 0.356], ["C", 0.0, 0.8333, 0.356], ["C", 0.0, 0.3333, 0.356], ["H", 0.1667, 0.6667, 0.3332], ["H", 0.3333, 0.0, 0.3332], ["H", 0.1667, 0.1667, 0.3332], ["H", 0.3333, 0.5, 0.3332], ["H", 0.5, 0.8333, 0.3332], ["H", 0.5, 0.3333, 0.3332], ["H", 0.6667, 0.6667, 0.3332], ["H", 0.8333, 0.0, 0.3332], ["H", 0.6667, 0.1667, 0.3332], ["H", 0.8333, 0.5, 0.3332], ["H", 0.0, 0.8333, 0.3332], ["H", 0.0, 0.3333, 0.3332], ["Si", 0.9974, 0.4994, 0.9989], ["Si", 0.1659, 0.8334, 0.9995], ["Si", 0.9978, 0.9988, 0.0019], ["Si", 0.1692, 0.3306, 0.9995], ["Si", 0.3369, 0.6686, 0.9986], ["Si", 0.3301, 0.1627, 0.0007], ["Si", 0.4975, 0.4961, 0.999], ["Si", 0.6682, 0.8346, 0.0001], ["Si", 0.5052, 0.0002, 0.9989], ["Si", 0.6666, 0.3323, 0.0007], ["Si", 0.8336, 0.6662, 0.0009], ["Si", 0.8356, 0.1679, 0.0008], ["C", 0.1672, 0.6662, 0.0115], ["C", 0.336, 0.9983, 0.0125], ["C", 0.1662, 0.1654, 0.0144], ["C", 0.3338, 0.5005, 0.0126], ["C", 0.5007, 0.833, 0.0132], ["C", 0.498, 0.3306, 0.0129], ["C", 0.6648, 0.665, 0.0123], ["C", 0.8332, 0.0002, 0.0143], ["C", 0.6676, 0.1669, 0.0136], ["C", 0.8331, 0.4992, 0.0142], ["C", 0.9999, 0.8322, 0.0141], ["C", 0.0032, 0.335, 0.0121], ["Si", 0.1666, 0.6665, 0.0529], ["Si", 0.3342, 0.9996, 0.0533], ["Si", 0.1666, 0.1667, 0.054], ["Si", 0.3335, 0.5003, 0.0531], ["Si", 0.4999, 0.8332, 0.0534], ["Si", 0.4993, 0.3327, 0.0535], ["Si", 0.6657, 0.6662, 0.0532], ["Si", 0.8331, 0.9999, 0.054], ["Si", 0.6665, 0.1665, 0.0536], ["Si", 0.8335, 0.4997, 0.0539], ["Si", 0.0, 0.8328, 0.0539], ["Si", 0.0007, 0.3338, 0.0532], ["C", 0.1667, 0.5, 0.067], ["C", 0.3333, 0.8333, 0.067], ["C", 0.1667, 1.0, 0.067], ["C", 0.3333, 0.3333, 0.067], ["C", 0.5, 0.6667, 0.067], ["C", 0.5, 0.1667, 0.067], ["C", 0.6667, 0.5, 0.067], ["C", 0.8333, 0.8333, 0.067], ["C", 0.6667, 1.0, 0.067], ["C", 0.8333, 0.3333, 0.067], ["C", 0.0, 0.6667, 0.067], ["C", 0.0, 0.1667, 0.067], ["Si", 0.1667, 0.5, 0.1073], ["Si", 0.3333, 0.8333, 0.1073], ["Si", 0.1667, 1.0, 0.1073], ["Si", 0.3333, 0.3333, 0.1073], ["Si", 0.5, 0.6667, 0.1073], ["Si", 0.5, 0.1667, 0.1073], ["Si", 0.6667, 0.5, 0.1073], ["Si", 0.8333, 0.8333, 0.1073], ["Si", 0.6667, 1.0, 0.1073], ["Si", 0.8333, 0.3333, 0.1073], ["Si", 0.0, 0.6667, 0.1073], ["Si", 0.0, 0.1667, 0.1073], ["C", 0.1667, 0.6667, 0.1208], ["C", 0.3333, 0.0, 0.1208], ["C", 0.1667, 0.1667, 0.1208], ["C", 0.3333, 0.5, 0.1208], ["C", 0.5, 0.8333, 0.1208], ["C", 0.5, 0.3333, 0.1208], ["C", 0.6667, 0.6667, 0.1208], ["C", 0.8333, 0.0, 0.1208], ["C", 0.6667, 0.1667, 0.1208], ["C", 0.8333, 0.5, 0.1208], ["C", 0.0, 0.8333, 0.1208], ["C", 0.0, 0.3333, 0.1208], ["Si", 0.1667, 0.6667, 0.161], ["Si", 0.3333, 0.0, 0.161], ["Si", 0.1667, 0.1667, 0.161], ["Si", 0.3333, 0.5, 0.161], ["Si", 0.5, 0.8333, 0.161], ["Si", 0.5, 0.3333, 0.161], ["Si", 0.6667, 0.6667, 0.161], ["Si", 0.8333, 0.0, 0.161], ["Si", 0.6667, 0.1667, 0.161], ["Si", 0.8333, 0.5, 0.161], ["Si", 0.0, 0.8333, 0.161], ["Si", 0.0, 0.3333, 0.161], ["C", 1.0, 0.5, 0.1743], ["C", 0.1667, 0.8333, 0.1743], ["C", 0.0, 0.0, 0.1743], ["C", 0.1667, 0.3333, 0.1743], ["C", 0.3333, 0.6667, 0.1743], ["C", 0.3333, 0.1667, 0.1743], ["C", 0.5, 0.5, 0.1743], ["C", 0.6667, 0.8333, 0.1743], ["C", 0.5, 1.0, 0.1743], ["C", 0.6667, 0.3333, 0.1743], ["C", 0.8333, 0.6667, 0.1743], ["C", 0.8333, 0.1667, 0.1743], ["Si", 1.0, 0.5, 0.2147], ["Si", 0.1667, 0.8333, 0.2147], ["Si", 0.0, 0.0, 0.2147], ["Si", 0.1667, 0.3333, 0.2147], ["Si", 0.3333, 0.6667, 0.2147], ["Si", 0.3333, 0.1667, 0.2147], ["Si", 0.5, 0.5, 0.2147], ["Si", 0.6667, 0.8333, 0.2147], ["Si", 0.5, 1.0, 0.2147], ["Si", 0.6667, 0.3333, 0.2147], ["Si", 0.8333, 0.6667, 0.2147], ["Si", 0.8333, 0.1667, 0.2147], ["C", 0.1667, 0.6667, 0.2281], ["C", 0.3333, 0.0, 0.2281], ["C", 0.1667, 0.1667, 0.2281], ["C", 0.3333, 0.5, 0.2281], ["C", 0.5, 0.8333, 0.2281], ["C", 0.5, 0.3333, 0.2281], ["C", 0.6667, 0.6667, 0.2281], ["C", 0.8333, 0.0, 0.2281], ["C", 0.6667, 0.1667, 0.2281], ["C", 0.8333, 0.5, 0.2281], ["C", 0.0, 0.8333, 0.2281], ["C", 0.0, 0.3333, 0.2281], ["H", 0.1667, 0.6667, 0.2509], ["H", 0.3333, 0.0, 0.2509], ["H", 0.1667, 0.1667, 0.2509], ["H", 0.3333, 0.5, 0.2509], ["H", 0.5, 0.8333, 0.2509], ["H", 0.5, 0.3333, 0.2509], ["H", 0.6667, 0.6667, 0.2509], ["H", 0.8333, 0.0, 0.2509], ["H", 0.6667, 0.1667, 0.2509], ["H", 0.8333, 0.5, 0.2509], ["H", 0.0, 0.8333, 0.2509], ["H", 0.0, 0.3333, 0.2509], ["Ga", 0.4859, 0.5183, 0.8466], ["Ga", 0.8319, 0.9723, 0.7604], ["O", 0.1949, 0.5164, 0.6771], ["O", 0.0376, 0.7019, 0.668], ["O", 0.8328, 0.6565, 0.966], ["O", 0.6405, 0.1249, 0.6685], ["O", 0.1964, 0.7311, 0.8513], ["O", 0.3711, 0.3605, 0.8231], ["O", 0.7725, 0.8703, 0.8668], ["O", 0.4579, 0.8069, 0.7873], ["Ge", 0.5788, 0.745, 0.7855], ["Ge", 0.821, 0.5003, 0.951], ["O", 0.5806, 0.6704, 0.8209], ["O", 0.6234, 0.534, 0.8707], ["O", 0.3329, 0.0505, 0.8795], ["O", 0.3687, 0.6251, 0.7239], ["O", 0.2689, 0.916, 0.7708], ["O", 0.3481, 0.6812, 0.9638], ["O", 0.5227, 0.5186, 0.6208], ["Ge", 0.2897, 0.5504, 0.7559], ["O", 0.5122, 0.6663, 0.672], ["Ga", 0.1776, 0.1911, 0.7472], ["O", 0.0004, 0.9955, 0.967], ["O", 0.5403, 0.128, 0.7752], ["O", 0.7696, 0.7003, 0.6649], ["O", 0.1634, 0.2425, 0.7085], ["Ge", 0.2473, 0.1408, 0.6881], ["O", 0.2535, 0.0768, 0.7216], ["O", 0.864, 0.3968, 0.7716], ["Ge", 0.459, 0.9914, 0.6873], ["Ge", 0.1483, 0.9955, 0.9511], ["O", 0.8499, 0.6694, 0.617], ["O", 0.9985, 0.5154, 0.6192], ["O", 0.938, 0.831, 0.7095], ["O", 0.8325, 0.162, 0.9659], ["O", 0.9772, 0.4995, 0.9638], ["Ga", 0.5504, 0.6635, 0.714], ["O", 0.4409, 0.5554, 0.7746], ["O", 0.5392, 0.7541, 0.9109], ["O", 0.843, 0.5134, 0.7096], ["Ge", 0.6895, 0.0094, 0.9499], ["O", 0.1489, 0.3026, 0.6187], ["O", 0.2693, 0.286, 0.6624], ["O", 0.1535, 0.8247, 0.6177], ["O", 0.5669, 0.5046, 0.7172], ["Ge", 0.8422, 0.547, 0.7909], ["O", 0.6682, 0.8199, 0.6203], ["O", 0.7369, 0.0359, 0.9141], ["Ga", 0.3438, 0.6655, 0.6587], ["O", 0.0208, 0.0443, 0.7621], ["O", 0.8416, 0.6787, 0.8206], ["O", 0.1602, 0.1903, 0.8666], ["Ge", 0.6557, 0.419, 0.7038], ["O", 0.33, 0.6557, 0.6205], ["O", 0.4859, 0.4803, 0.9638], ["O", 0.4675, 0.9901, 0.7233], ["O", 0.1796, 0.3213, 0.9647], ["Ge", 0.7119, 0.4459, 0.8832], ["Ga", 0.5929, 0.1278, 0.8558], ["Ga", 0.1801, 0.3373, 0.8439], ["O", 0.5295, 0.0038, 0.9637], ["O", 0.6767, 0.8518, 0.9652], ["Ga", 0.9837, 0.3138, 0.7782], ["O", 0.7794, 0.9647, 0.674], ["O", 0.362, 0.2761, 0.9154], ["O", 0.8152, 0.1495, 0.6204], ["Ge", 0.801, 0.1166, 0.6567], ["O", 0.3235, 0.5264, 0.8563], ["O", 0.134, 0.7323, 0.7217], ["Ge", 0.554, 0.2094, 0.6443], ["O", 0.4156, 0.0189, 0.8295], ["O", 0.6067, 0.2705, 0.7275], ["O", 0.4978, 0.0494, 0.6207], ["O", 0.1781, 0.6091, 0.7709], ["O", 0.3082, 0.1503, 0.9653], ["O", 0.1574, 0.3611, 0.7589], ["Ge", 0.6526, 0.898, 0.8881], ["Ga", 0.7098, 0.2356, 0.7559], ["O", 0.1158, 0.0015, 0.9153], ["Ge", 0.3323, 0.3738, 0.9424], ["Ga", 0.412, 0.1094, 0.7448], ["Ge", 0.9761, 0.6923, 0.703], ["O", 0.0578, 0.4099, 0.8654], ["O", 0.0066, 0.007, 0.6169], ["Ga", 0.7728, 0.8007, 0.8316], ["O", 0.5544, 0.9486, 0.8661], ["O", 0.961, 0.6928, 0.7689], ["Ga", 0.9914, 0.6862, 0.8427], ["O", 0.6114, 0.2606, 0.8819], ["O", 0.7595, 0.8895, 0.7966], ["Ge", 0.3674, 0.6676, 0.9273], ["O", 0.3896, 0.1044, 0.6715], ["O", 0.251, 0.6985, 0.9065], ["O", 0.3698, 0.8377, 0.6689], ["O", 0.3234, 0.1684, 0.618], ["Ge", 0.2406, 0.1396, 0.8925], ["O", 0.3571, 0.2439, 0.7632], ["O", 0.0325, 0.3164, 0.8162], ["Ge", 0.9236, 0.3827, 0.8399], ["Ge", 0.1383, 0.7432, 0.7586], ["Ge", 0.0027, 0.672, 0.6326], ["Ga", 0.2159, 0.5965, 0.8741], ["Ge", 0.1629, 0.1535, 0.6323], ["O", 0.9717, 0.5363, 0.8157], ["Ge", 0.1421, 0.3399, 0.6794], ["O", 0.6681, 0.3359, 0.6187], ["O", 0.797, 0.5177, 0.9156], ["O", 0.0956, 0.0283, 0.6655], ["Ge", 0.2599, 0.9233, 0.8523], ["O", 0.6613, 0.7968, 0.747], ["O", 0.6034, 0.3625, 0.6687], ["Ga", 0.8978, 0.8876, 0.6757], ["O", 0.8773, 0.5089, 0.8635], ["O", 0.9574, 0.2563, 0.6724], ["O", 0.8288, 0.1502, 0.7588], ["O", 0.1621, 0.8486, 0.9643], ["Ga", 0.4621, 0.3916, 0.7881], ["O", 0.3091, 0.4877, 0.919], ["O", 0.6558, 0.4549, 0.7852], ["O", 0.6748, 0.3437, 0.9656], ["Ga", 0.4302, 0.9555, 0.7935], ["O", 0.7552, 0.2329, 0.8332], ["O", 0.0866, 0.8877, 0.8435], ["Ge", 0.627, 0.6704, 0.6429]]}, "definitions": "The barrier for holes is the channel's valence edge less the insulator's, and that for electrons is the insulator's conduction edge less the channel's. By our own rule, the glass's valence edge passes over one filled level for every 20 anions, which in oxides usually puts it 0.2 to 0.7 eV under the highest, and with nitrogen can put it further. Its conduction edge passes over up to as many empty levels that are spread over fewer than ten atoms.", "run_times": ["r²SCAN and HSE06 on the channel's crystal (8 atoms): 8 s on 16 vCPUs (Intel Xeon).", "melt, quench and vibrations of the glass with PET-MAD, 6 runs (112 atoms): 1,883 to 3,172 s each on 4 vCPUs (AMD EPYC).", "r²SCAN relaxation of the glass in the DFT code, 6 runs (112 atoms): 170 to 503 s each on 16 vCPUs (AMD EPYC, Intel Xeon).", "levels of the glass in the DFT code, once with HSE06 and twice with dielectric-dependent PBE0, 6 runs (112 atoms): 434 to 572 s each on 16 vCPUs (AMD EPYC).", "melt and quench of the insulator on the channel with PET-MAD, 10 runs (292 atoms): 1,064 to 2,584 s each on 16 vCPUs (AMD EPYC).", "r²SCAN relaxation of the stack in the DFT code, 10 runs (388 atoms): 235 to 606 s each on 16 vCPUs (AMD EPYC, Intel Xeon)."]}